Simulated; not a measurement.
{"formula": "Ba2La3NpN6", "space_group": "C2/m", "property": "orbital make-up of the electronic states", "method": {"name": "r²SCAN, with Löwdin's projections of the states", "program": "our DFT code", "known_error": "In our tests on 61 crystals, our DFT code and VASP agreed within 0.05 eV on a centre and 1 point on a share nine times in ten, but another choice of orbitals often changes a share by 10 to 60% of itself, and typically moves a centre by 0.1 eV, or by 0.3 for an early metal's d and 0.7 for a metal's p."}, "notes": ["Our DFT code projects the states on free atoms' orbitals, made orthogonal by Löwdin's method, and our own script averages over energy, so counts and shares are approximate.", "A shell's centre is the mean energy of the middle 80% of its filled states, over all its element's atoms, and its marks are the means around their 10% and 90% points. Its count includes its share of the bonds, so a formally empty shell has one too.", "What a shell has below the lowest energy that is counted, as in the 2s bands of N, O and F, is left out, so its count can be short.", "Energies are from the Fermi level, and states are counted down to −12 eV, or −17 for Ba 5p. A shell may have gaps between its marks, so its centre is a mean and needn't be a level. Weight in a distant band can pull a mark far out, and the centre too.", "In reality the 5f states of Np are much changed by spin–orbit coupling and by correlation, which are left out, so their figures are only a rough guide.", "Densities of states are of both spins, and are converged to about 5%, except beside narrow peaks and in dips. Those at the Fermi level are averaged over about 0.1 eV, so beside a steep edge they take in its tail.", "The rest of the states lies in shells that aren't named, such as most elements' outer s, or in no orbital, as between the atoms. Most metals' empty p shells aren't projected on, so their neighbours' counts and shares take in part of that weight.", "The empty d shell of Ba is projected on for the shares, and not for the counts.", "The d shells of Ba, La and Np are wide enough to take in part of the neighbours' states, so their weight in the filled states and at the Fermi level can be too high.", "The f shell of La is empty in the free atom, so its count is mixed in from other states, and its weight in the filled states and at the Fermi level depends much on the projection.", "These states are calculated without spin–orbit coupling, which would split Ba 5p.", "The remaining notes are on the crystal's structure and ground state.", "A partly filled 5f shell has several states in r²SCAN, and a calculation can end in one that is up to 0.1 eV per atom above the lowest, with another gap and another ranking of the magnetic orders. In our tests, r²SCAN's volumes for metals with moments on uranium, plutonium or americium ran from 6% too small to 15% too large.", "The ground state's moments on neptunium are the spins alone, without the orbital moments that spin–orbit coupling brings. The real moments on neptunium, and their order, may be quite different, and in many such metals they vanish.", "r²SCAN can give a metal moments that are too large, or that the real one lacks, and can choose the wrong order."], "caution": "The crystal's structure or ground state is in some doubt; see the notes after the results.", "values": {"filled_shells": {"Ba 5p": {"electrons_per_atom": 5.8, "centre_eV": -13.42, "lower_mark_eV": -14.4, "upper_mark_eV": -11.7}, "La 5d": {"electrons_per_atom": 1.6, "centre_eV": -2.74, "lower_mark_eV": -3.9, "upper_mark_eV": -0.9}, "La 4f": {"electrons_per_atom": 0.2, "centre_eV": -2.41, "lower_mark_eV": -3.6, "upper_mark_eV": -1.5}, "Np 6d": {"electrons_per_atom": 1.9, "centre_eV": -3.37, "lower_mark_eV": -4.1, "upper_mark_eV": -2.3}, "Np 5f": {"electrons_per_atom": 3.7, "centre_eV": -2.04, "lower_mark_eV": -3.1, "upper_mark_eV": -1.0}, "N 2p": {"electrons_per_atom": 4.0, "centre_eV": -2.74, "lower_mark_eV": -3.8, "upper_mark_eV": -1.8}}, "states_at_the_fermi_level_per_eV_per_atom": 0.39, "mean_states_per_eV_per_atom_in_ranges_from_the_fermi_level": {"−1.5 to 0 eV": 0.17, "−0.3 to 0 eV": 0.24, "0 to 0.3 eV": 0.38, "0 to 1.5 eV": 0.75}, "shares_at_the_fermi_level_percent": {"La 5d": 36, "Np 5f": 30, "Ba 5d": 18, "N 2p": 6, "La 4f": 2, "Np 6d": 1, "the rest": 6}, "states_at_the_fermi_level_per_eV_per_atom_of_its_element": {"Ba 5d": 0.42, "La 5d": 0.56, "La 4f": 0.036, "Np 6d": 0.065, "Np 5f": 1.4, "N 2p": 0.044}}, "structure": {"cell": {"a": 6.528, "b": 11.711, "c": 6.365, "beta": 110.03}, "sites": [["Ba", "4g", 0, 0.1697, 0], ["La", "2c", 0, 0, 0.5], ["La", "4h", 0, 0.3503, 0.5], ["Np", "2b", 0, 0.5, 0], ["N", "4i", 0.2969, 0, 0.2679], ["N", "8j", 0.2036, 0.3753, 0.2248]], "relaxed_in": "r²SCAN", "starting_structure": "a calculated one from the Alexandria database"}, "ground_state": {"method": "r²SCAN", "program": "our DFT code", "energy_above_hull_meV_per_atom": 59, "magnetic_order": "ferromagnetic", "kind_of_order_is_decided_in_this_method": false}, "notes_on_the_results": {"notes": ["Within 1.5 eV of the Fermi level the density of states, per eV and atom and averaged over about 0.1 eV, is highest (1.08) at +1.15 eV. Unaveraged, it is under 0.002, as in a gap or a very light band, from about −1.18 to −0.53 eV.", "The remaining notes are on the crystal's structure and ground state.", "The magnetic order is undecided, since the lowest states are too close to rank with confidence.", "The ground state's Fermi level lies about 0.5 eV above a gap of about 0.7 eV, with 1 electron between them for every 12 atoms. DFT can miss strong correlation in the 5f bands of neptunium, so the real states at the Fermi level may be quite different."]}, "run_times": {"this_property": ["Our DFT code, r²SCAN single point with density of states, 4 runs (12 atoms, 1,584-point k-mesh for the density of states, spin-polarised): from 3.0 min (294 k-points) to 5.6 min (900 k-points) on 16 vCPUs (Intel Xeon), summing to 16 min.", "Of these, the runs added for the analysis of the shells (methods run: r²SCAN) used 1.8 vCPU-hours.", "Of these, the runs added for the analysis of the Fermi level (methods run: r²SCAN) used 2.4 vCPU-hours.", "A calculation may also rest on runs that weren't added for it."]}}